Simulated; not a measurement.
{"formula": "NaInTe2", "space_group": "I4/mcm", "property": "an insulator's optical gap, which is its quasiparticle gap less the exciton's binding", "method": {"name": "G₀W₀ with the Wannier–Mott model, starting from the crystal as relaxed in r²SCAN+rVV10", "program": "dft", "as_run": ["Optical gap by G₀W₀, with the Wannier–Mott model in place of the Bethe–Salpeter equation, in the DFT code, from r²SCAN's states on its structure from r²SCAN+rVV10. Spin–orbit coupling, phonons and the ions' screening are left out."], "by_quantity": ["optical gap: G₀W₀ and the Wannier–Mott model, for the lowest exciton, which may be dark or indirect; estimated for the indirect exciton, with the direct one at 1.84 eV, and with the binding by the Wannier–Mott model"], "in_general": "The lowest singlet exciton's binding energy is taken off G₀W₀'s gap from r²SCAN, which copper can make 1 eV too low. Spin–orbit coupling, phonons and the ions' screening are left out. The result missed 45 measured optical gaps above 3 eV by 0.4 eV on average, against HSE06's 0.8. It was 0.3 eV too high in d⁰ and f⁰ oxides under 5 eV, probably partly because our basis is incomplete, and averaged 0.3 too low above 5 eV. The DFT code calculates the quasiparticle levels and solves the equation. Our own scripts extrapolate both in k-points and basis, subtract the binding from the gap, and use the Wannier–Mott formula for an exciton that is too wide.", "caveats": ["No parameter was fitted to measurement, but r²SCAN is G₀W₀'s usual start here because it came nearest to measured gaps in tests, which may have included this crystal."]}, "notes": ["Optical gap by G₀W₀, with the Wannier–Mott model in place of the Bethe–Salpeter equation, in the DFT code, from r²SCAN's states on its structure from r²SCAN+rVV10. Spin–orbit coupling, phonons and the ions' screening are left out."], "structure": {"cell": {"a": 8.279, "c": 7.198}, "sites": [["Na", "4a", 0, 0, 0.25], ["In", "4b", 0, 0.5, 0.25], ["Te", "8h", 0.1855, 0.6855, 0]], "relaxed_in": "r²SCAN+rVV10", "starting_structure": "a measured one from the Crystallography Open Database"}, "values": {"optical_gap_by_G₀W₀_and_the_Wannier–Mott_model_in_eV": "1.64 (estimated for the indirect exciton, with the direct one at 1.84 eV, and with the binding by the Wannier–Mott model)", "energy_of_the_lowest_direct_exciton_by_G₀W₀_and_the_Wannier–Mott_model_in_eV": 1.84, "excess_of_the_least_direct_gap_over_the_band_gap_by_G₀W₀_before_the_exciton_in_eV": 0.2, "binding_energy_of_the_exciton_that_the_optical_gap_counts_in_eV": "0.04 (by the Wannier–Mott model)", "band_gap_by_G₀W₀_before_the_exciton_in_eV": 1.68, "is_found_to_have_a_dark_or_weak_lowest_exciton_with_no_bright_line_within_0.4_eV_(counted_as_no_if_its_brightness_isn't_calculated)": false}, "notes_on_the_results": {"notes": ["Band gap by G₀W₀: 1.68 eV, indirect, from a point near k = (0.21, 0.21, 0) to the zone-boundary point k = (1, 0, 0). The least direct gap is 1.88 eV, at the zone-boundary point k = (1, 0, 0). Here k is in the reciprocal axes of the conventional cell.", "The bands' curvature at r²SCAN's least direct gap suggests an exciton with a radius of 24 Å, too wide for the equation's k-meshes, so the equation wasn't tried. The Wannier–Mott model stands in, with r²SCAN's masses and an electronic permittivity of 8.20 by perturbation theory. It gives a binding energy of 0.04 eV. The exciton's brightness isn't calculated.", "Optical gap: 1.64 eV, with a numerical error of about 0.06 eV. That is an estimate of the indirect exciton's energy. Only the direct exciton is calculated, which lies at 1.84 eV, and the indirect one is taken to be bound as strongly. Light makes an indirect exciton only with a phonon, so absorption begins weakly.", "Spin–orbit coupling narrows r²SCAN's gap by 0.07 eV, which isn't included."], "on_the_method": {"caveats": ["The bands' curvature at r²SCAN's least direct gap suggests an exciton with a radius of 24 Å, too wide for the equation's k-meshes, so the equation wasn't tried. The Wannier–Mott model stands in, with r²SCAN's masses and an electronic permittivity of 8.20 by perturbation theory. It gives a binding energy of 0.04 eV.", "Optical gap: 1.64 eV, with a numerical error of about 0.06 eV. That is an estimate of the indirect exciton's energy."], "uncertainty_of_the_calculation": {"optical gap": "0.06 eV"}}}, "run_times": {"this_calculation": ["G₀W₀@r²SCAN quasiparticle energies with their ground state, 4 runs (8 atoms): from 11 s (4 k-points, 614 bands, 100 eV screening cutoff) to 34 s (4 k-points, 1,249 bands, 165 eV screening cutoff) on 4 vCPUs (AMD EPYC), summing to 93 s.", "G₀W₀@r²SCAN quasiparticle energies with their ground state, 2 runs (8 atoms): 27 s (4×4×4 k-mesh, 614 bands, 100 eV screening cutoff) and 28 s (4 k-points, 2,410 bands, 260 eV screening cutoff) on 16 vCPUs.", "r²SCAN single point, 2 runs (8 atoms): 9 s (45 k-points) and 10 s (192 k-points) on 4 vCPUs.", "r²SCAN single point with band energies, 5 runs (8 atoms): from 6 s (5×5×5 k-mesh, bands at 1 k-point) to 16 s (5×5×5 k-mesh, bands at 59 k-points) on 4 vCPUs, summing to 49 s.", "r²SCAN DFPT permittivity and Born charges with their ground state (8 atoms, 192 k-points, 384-point k-mesh for the field's response in a reduced basis, 2,400-point k-mesh for the sum of the electric susceptibility): 4.6 min on 16 vCPUs (Intel Xeon).", "r²SCAN+SOC single point with band energies (8 atoms, 4×4×4 k-mesh, with a search for the band edges over many further k-points): 6 s on 16 vCPUs (AMD EPYC).", "Together these used 1.7 vCPU-hours."]}}